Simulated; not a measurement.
{"formula": "UNpO5", "space_group": "C2/c", "property": "Bader charges", "method": {"name": "r²SCAN+U (U = 1 eV on uranium and 1 eV on Np), with Bader's analysis of the density", "program": "our DFT code", "known_error": "In our tests on over 100 crystals, our DFT code's and VASP's mean charges of an element differed by 0.01 e in the median, and by about 0.3 e at most, in perchlorates, where our DFT code's match a calculation with all the electrons."}, "notes": ["Sites are numbered by element in the order of the structure's list, and are given only where an element's atoms differ by 0.05 e or more.", "A Bader charge is not an oxidation state: in a salt it's usually smaller, and in an alloy it also counts how the atoms share the space.", "Our own script averages the atoms' charges, and gives any maximum of the density on a bond between two like atoms of a non-metal or metalloid to those atoms.", "The values leave out spin–orbit coupling.", "The remaining notes are on the crystal's structure and ground state.", "The ground state's moments on uranium and neptunium are the spins alone, without the orbital moments that spin–orbit coupling brings. The real moments on uranium and neptunium, and their order, may be quite different, or they may vanish.", "In our tests on UO₂, CeO₂ and CeF₃, the gap in r²SCAN+U was about 1 to 3 eV too narrow (against the measured gaps in Chen and Kaltsoyannis, J. Phys. Chem. C 126, 11426, 2022; Lukens et al., Chemical Science, 2023; and Itoh et al., Journal of Luminescence, 2009).", "With spin–orbit coupling a gap in r²SCAN+U is usually too narrow, so it needn't be nearer the real one than the gap without.", "r²SCAN+U can choose the wrong magnetic order, or give one to a crystal that really has none."], "values": {"mean_charges_e": {"U": 2.87, "Np": 2.77, "O": -1.13}, "charges_of_unlike_sites_e": {"O1": -1.18, "O2": -1.14, "O3": -1.1}, "mean_basin_volumes_Å3": {"U": 16.0, "Np": 15.7, "O": 16.2}}, "structure": {"cell": {"a": 9.289, "b": 6.673, "c": 8.087, "beta": 115.64}, "sites": [["U", "4e", 0, 0.4627, 0.25], ["Np", "4a", 0, 0, 0], ["O", "4e", 0, 0.1036, 0.25], ["O", "8f", 0.0082, 0.2972, 0.9655], ["O", "8f", 0.2281, 0.468, 0.3611]], "relaxed_in": "r²SCAN+U (U = 1 eV on uranium and 1 eV on Np)", "starting_structure": "a calculated one from the Alexandria database"}, "ground_state": {"method": "r²SCAN+U", "program": "our DFT code", "energy_above_hull_meV_per_atom": 42, "magnetic_order": "antiferromagnetic"}, "run_times": {"this_property": ["Our DFT code, r²SCAN+U single point with Bader charges (28 atoms, 96 k-points, spin-polarised): 4.0 min on 16 vCPUs (Intel Xeon)."]}}